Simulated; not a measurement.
{"formula": "YVRu2", "space_group": "P4/mmm", "property": "plasma frequency and Fermi velocity", "method": {"name": "r²SCAN", "program": "The DFT code and BoltzTraP2 26.3.1", "known_error": "In our tests on 28 metals, its plasma frequencies missed the measured ones by 13% in the median and were mostly too high, most of all in the magnets Fe and FeSn, at 1.7 and 2.6 times the measured."}, "notes": ["BoltzTraP2 interpolated the bands from 1792 irreducible k-points. The sums over the Fermi surface are at 300 K, without spin–orbit coupling. The plasma frequency is Drude's, unscreened. All electrons are taken to have one mean free path λ, which isn't calculated. Correlations that make electrons heavier are left out.", "These are the figures of the magnetic order that is given, and can change much with that order."], "caution": "The crystal's structure or ground state is in some doubt; see the notes after the results.", "structure": {"cell": {"a": 3.105, "c": 6.78}, "sites": [["Y", "1a", 0, 0, 0], ["V", "1b", 0, 0, 0.5], ["Ru", "2h", 0.5, 0.5, 0.2949]], "relaxed_in": "r²SCAN", "starting_structure": "a calculated one from the Alexandria database"}, "values": {"plasma_frequency_eV": 4.1, "rms_fermi_velocity_1e5_m_per_s": 4.13, "resistivity_times_mean_free_path_1e-16_ohm_m2": 14.4, "lowest_plasma_frequency_eV": 3.84, "highest_plasma_frequency_eV": 4.22, "resistivity_times_mean_free_path_along_best_axis_1e-16_ohm_m2": 14.4, "resistivity_times_mean_free_path_along_worst_axis_1e-16_ohm_m2": 14.4, "spin_polarisation_of_current_percent": 2}, "ground_state": {"method": "r²SCAN", "program": "dft", "energy_above_hull_meV_per_atom": 84, "magnetic_order": "ferromagnetic", "kind_of_order_is_decided_in_this_method": false}, "notes_on_the_results": {"notes": ["The plasma frequency is 4.22 eV in the ab plane and 3.84 along c, with a root mean square of 4.10.", "The mean plasma frequency is 2.93 eV for the majority spin and 2.87 eV for the minority spin, which add in squares. In these sums the two spins have 0.47 and 0.15 states per eV and atom, with root-mean-square velocities of 3.39 and 5.84 × 10⁵ m/s. With one relaxation time, the current's spin polarisation is 2%, in favour of the majority spin.", "The remaining notes are on the crystal's structure and ground state.", "The magnetic order is undecided, since the lowest states are too close to rank with confidence. DFT often gives a metal weak moments that the real one lacks, so this one's may not be real."]}, "run_times": {"this_property": ["r²SCAN single point with band energies, 8 runs (4 atoms, 3,150 k-points, spin-polarised): from 11 s (bands at 320 k-points) to 22 s (bands at 288 k-points) on 16 vCPUs, summing to 1.9 min.", "BoltzTraP2, band interpolation and Boltzmann transport, 4 runs (4 atoms, 12 bands): from 15 s (720 irreducible k-points) to 34 s (1,792 irreducible k-points) on 4 vCPUs (AMD EPYC), summing to 82 s.", "Together these used 35 vCPU-minutes."]}}